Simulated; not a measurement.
{"series": "Loss of NMe2 from Ti(NMe2)ₙ(NH2)₄₋ₙ as a radical, in the gas", "what_changes": "the number of NMe2 ligands, n", "about": "These values are gathered from the members' own records, and the series may have further members that aren't given here. A pair of members is compared in the methods that have both. The methods disagree on it if two put it in opposite orders, each by more than any stated margin, and it's otherwise too close to tell if one is within that margin. Signs are counted likewise. A percentage is null where the mean size is within the margin. Agreement between methods doesn't show that they're right.", "quantities": [{"quantity": "the reaction's enthalpy at 298 K, in kJ/mol", "methods_and_checks": ["Single points, in Gaussian bases, on PBE0-D3(BJ) structures, with shared vibrational and spin–orbit terms. CCSD(T) is in a triple-zeta basis, with MP2's correction to quadruple zeta. A member may never have been made. The check that follows covers only the members that are marked as within it. On 30 measured transition metals' bond enthalpies (nearly all to F, Cl or methyl, and none of them to Zr or Hf), ωB97M-V is off by a mean of 18 kJ/mol (4.8%), and passes the marks that were set beforehand."], "members": [{"member": "Ti(NH2)3(NMe2)", "note": "ωB97M-V's reaction energy is 34 kJ/mol below CCSD(T)'s 343 (both electronic), so the main value is unsure.", "ωB97M-V": 296.3, "PBE0-D3(BJ)": 298.2, "r²SCAN-D4": 309.8, "ωB97M(2)": 320.9, "CCSD(T)": 329.9}, {"member": "Ti(NH2)2(NMe2)2", "note": "ωB97M-V's reaction energy is 34 kJ/mol below CCSD(T)'s 348 (both electronic), so the main value is unsure.", "ωB97M-V": 302.5, "PBE0-D3(BJ)": 303.0, "r²SCAN-D4": 313.3, "ωB97M(2)": 327.6, "CCSD(T)": 336.4}, {"member": "Ti(NH2)(NMe2)3", "note": "ωB97M-V's reaction energy is 34 kJ/mol below CCSD(T)'s 354 (both electronic), so the main value is unsure.", "ωB97M-V": 309.5, "PBE0-D3(BJ)": 309.0, "r²SCAN-D4": 318.5, "ωB97M(2)": 335.3, "CCSD(T)": 343.6}, {"member": "Ti(NMe2)4", "note": "ωB97M-V's reaction energy is 34 kJ/mol below CCSD(T)'s 361 (both electronic), so the main value is unsure.", "ωB97M-V": 316.8, "PBE0-D3(BJ)": 316.2, "r²SCAN-D4": 323.8, "ωB97M(2)": 342.7, "CCSD(T)": 350.7}], "agreement": {"margin": 4.0, "all methods": {"on_each_member's_sign": {"agree": 4, "disagree": 0}, "on_each_pair's_order": {"agree": 5, "disagree": 0, "too_close_to_tell": 1}}, "PBE0-D3(BJ) against ωB97M-V": {"on_each_member's_sign": {"agree": 4, "disagree": 0}, "on_each_pair's_order": {"agree": 6, "disagree": 0}, "mean_difference": 0.325, "mean_absolute_difference_as_percent_of_the_mean_size": 0.3, "mean_absolute_difference_in_changes_between_members_as_percent_of_their_mean_size": 12.4}, "r²SCAN-D4 against ωB97M-V": {"on_each_member's_sign": {"agree": 4, "disagree": 0}, "on_each_pair's_order": {"agree": 5, "disagree": 0, "too_close_to_tell": 1}, "mean_difference": 10.1, "mean_absolute_difference_as_percent_of_the_mean_size": 3.3, "mean_absolute_difference_in_changes_between_members_as_percent_of_their_mean_size": 31.1}, "ωB97M(2) against ωB97M-V": {"on_each_member's_sign": {"agree": 4, "disagree": 0}, "on_each_pair's_order": {"agree": 6, "disagree": 0}, "mean_difference": 25.3, "mean_absolute_difference_as_percent_of_the_mean_size": 8.3, "mean_absolute_difference_in_changes_between_members_as_percent_of_their_mean_size": 6.7}, "CCSD(T) against ωB97M-V": {"on_each_member's_sign": {"agree": 4, "disagree": 0}, "on_each_pair's_order": {"agree": 6, "disagree": 0}, "mean_difference": 33.9, "mean_absolute_difference_as_percent_of_the_mean_size": 11.1, "mean_absolute_difference_in_changes_between_members_as_percent_of_their_mean_size": 2.2}}}, {"quantity": "the length of the bond that breaks, in Å", "methods_and_checks": ["Relaxed in PBE0-D3(BJ), in the DFT code. On 33 measured gas-phase bond lengths, PBE0-D3(BJ) is off by a mean of 0.009 Å (0.5%), and passes the marks that were set beforehand."], "members": [{"member": "Ti(NH2)3(NMe2)", "PBE0-D3(BJ)": 1.875}, {"member": "Ti(NH2)2(NMe2)2", "PBE0-D3(BJ)": 1.891}, {"member": "Ti(NH2)(NMe2)3", "PBE0-D3(BJ)": 1.9}, {"member": "Ti(NMe2)4", "PBE0-D3(BJ)": 1.903}]}]}